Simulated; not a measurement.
{"formula": "Sr6MnN5", "space_group": "P6_3/mcm", "property": "lattice thermal conductivity", "of": {"temperature_K": 600}, "method": {"name": "the phonons' Boltzmann equation with three-phonon, four-phonon and isotope scattering but none by spins, and wave-like tunnelling between branches, on forces from r²SCAN", "program": "The DFT code, phono3py 4.13 and FourPhonon 1.3, with our own scripts for the force constants", "known_error": "In our test of r²SCAN near 300 K on 7 crystals with such strongly damped phonons, it was typically a factor of 1.4 from the measured value, and mostly too low. None of those was a metal or a magnet, or held hydrogen."}, "notes": ["The crystal is taken as perfectly ordered, and any mixing of its elements on one kind of site, as in a solid solution, would usually lower the conductivity, and greatly if their masses differ widely.", "The conductivity is a mean over directions, for the perfect lattice as it is at 0 K, whether or not that survives to this temperature.", "The force constants were fitted to the forces in 24 randomly displaced supercells, with Born charges found by perturbation theory with PBEsol+U, on the crystal as relaxed in that, with a U of 3.9 eV on Mn.", "The strongest bonds set the cubic forces' share, which says little of a loosely held atom.", "The carriers' medians are weighted by the heat that each mode carries, and that of the free path needn't be the product of the other two. These medians follow whichever modes still carry the heat, so more scattering can raise them.", "Branches are counted from the lowest at each wavevector.", "The phonons' mesh has 405 wavevectors, and a listed mode's share of the heat is that of all its equivalent wavevectors together. The modes nearest Γ also stand for the longer waves that the mesh misses, so their shares, and those of the lowest frequencies, depend on the mesh. The four-phonon rates are sampled at random, so the lifetime and share of a mode that is scattered mostly that way can be far off.", "Tunnelling between branches is in the conductivity, and is left out of the shares of the heat and of the medians.", "The heat capacity and the diffusivity too are the vibrations' alone.", "Wavevectors q are in the reciprocal axes of the conventional cell.", "The remaining notes are on the crystal's structure and ground state.", "r²SCAN can choose the wrong magnetic order, or give one to a crystal that really has none."], "caution": "Some of these results are doubtful; see the notes after them.", "values": {"conductivity_W_per_m_K": 1.4, "conductivity_by_axis_W_per_m_K": {"a": 1.4, "b": 1.4, "c": 1.6}, "isotopically_pure_conductivity_W_per_m_K": 1.4, "conductivity_in_100_nm_grains_W_per_m_K": 1.2, "conductivity_by_axis_within_one_100_nm_grain_W_per_m_K": {"a": 1.2, "b": 1.2, "c": 1.3}, "frequency_below_which_heat_is_carried_in_100_nm_grains_cm-1": {"50%": 56, "90%": 171}, "percent_of_heat_by_the_lowest_three_branches_in_100_nm_grains": 49, "lattice_thermal_diffusivity_mm2_per_s": 0.75, "isochoric_heat_capacity_MJ_per_m3_K": 1.93, "heat_carriers": {"median_free_path_nm": 9.4, "median_speed_km_per_s": 2.6, "median_lifetime_ps": 3.4, "percent_of_heat_capacity_that_carries_half_the_heat": 0.67}, "frequency_below_which_heat_is_carried_cm-1": {"50%": 46, "90%": 146}, "percent_of_heat_by_frequency_cm-1": {"0 to 50": 54, "50 to 100": 23, "100 to 150": 13, "150 to 200": 3, "200 to 250": 2, "250 to 300": 0, "300 to 350": 2, "over 350": 4}, "percent_of_heat_by_branch": {"1": 13, "2": 24, "3": 21, "4": 5, "5": 3, "6": 2, "7 to 72": 32}, "modes_that_carry_the_most_heat": [{"branch": 2, "at": "q = (1/9, 0, 1/5)", "equivalent_wavevectors": 12, "frequency_cm-1": 25, "speed_km_per_s": 3.1, "lifetime_ps": 24, "percent_of_heat": 8.6}, {"branch": 3, "at": "q = (1/9, 0, 0)", "equivalent_wavevectors": 6, "frequency_cm-1": 33, "speed_km_per_s": 5.1, "lifetime_ps": 11, "percent_of_heat": 6.8}, {"branch": 3, "at": "q = (0, 0, 1/5)", "equivalent_wavevectors": 2, "frequency_cm-1": 28, "speed_km_per_s": 5.4, "lifetime_ps": 29, "percent_of_heat": 5.4}, {"branch": 2, "at": "q = (1/9, 0, 0)", "equivalent_wavevectors": 6, "frequency_cm-1": 18, "speed_km_per_s": 2.7, "lifetime_ps": 27, "percent_of_heat": 4.6}, {"branch": 3, "at": "q = (1/9, 0, 1/5)", "equivalent_wavevectors": 12, "frequency_cm-1": 39, "speed_km_per_s": 4.3, "lifetime_ps": 4.9, "percent_of_heat": 3.4}, {"branch": 1, "at": "q = (1/9, 0, 1/5)", "equivalent_wavevectors": 12, "frequency_cm-1": 22, "speed_km_per_s": 2.6, "lifetime_ps": 11, "percent_of_heat": 2.8}, {"branch": 2, "at": "q = (1/9, 0, 2/5)", "equivalent_wavevectors": 12, "frequency_cm-1": 35, "speed_km_per_s": 3.1, "lifetime_ps": 8.8, "percent_of_heat": 2.5}, {"branch": 1, "at": "q = (1/9, 0, 0)", "equivalent_wavevectors": 6, "frequency_cm-1": 15, "speed_km_per_s": 2.1, "lifetime_ps": 16, "percent_of_heat": 1.7}], "heat_capacity_weighted_anharmonic_linewidth_percent_of_frequency": 7.7, "cubic_forces_at_classical_thermal_displacements_percent_of_harmonic": 25, "four_phonon_percent_of_heat_carrying_phonons_scattering": 16, "tunnelling_percent_of_conductivity": 29}, "structure": {"cell": {"a": 6.593, "c": 13.14}, "sites": [["Sr", "12k", 0.3943, 0, 0.1202], ["Mn", "2a", 0, 0, 0.25], ["N", "4d", "1/3", "2/3", 0], ["N", "6g", 0.7293, 0, 0.25]], "relaxed_in": "r²SCAN", "starting_structure": "a guess, made by putting other elements into another crystal's structure, and relaxing or resizing it with learned potentials"}, "ground_state": {"method": "r²SCAN", "program": "dft", "energy_above_hull_meV_per_atom": 11, "magnetic_order": "antiferromagnetic"}, "notes_on_the_results": {"notes": ["The forces are those of the antiferromagnetic state that was calculated, at 0 K. Its spins then have less symmetry than the crystal, so the fit averages the force constants over their domains, and misses the harmonic forces by 0.3%. Heat that the spins carry is left out, and so is their scattering of phonons. That scattering would lower the lattice's part, above all where the spins are disordered. In our test at 300 K, MnF₂, MnO and MnTe, and NiO and Fe₂O₃ with a U, came out at 0.7 to 1.4 times their measured conductivities, but Cr₂O₃ at 3.4 times.", "The conductivity would be 23% higher without four-phonon scattering, and unchanged in the relaxation-time approximation.", "Our own correction for the longest sound waves, which phono3py's mesh samples poorly, gives 10% of the conductivity.", "The grains' walls are taken to scatter every phonon. The conductivity in grains includes 0.41 W/(m K) of tunnelling, which was calculated again with the walls' scattering added to the modes' widths. The values by axis within one grain include tunnelling.", "Tunnelling isn't calculated again for the mean values without four-phonon scattering and with one isotope of each element, but is held at 0.41 W/(m K).", "By the fitted force constants, the lowest optical mode at Γ is 48 cm⁻¹, moving the atoms mostly perpendicular to c, with 96% of its kinetic energy on Sr; and the lowest mode of the waves that double the cell, at A, is 30 cm⁻¹, moving the atoms mostly perpendicular to c, with 85% of its kinetic energy on Sr. Under 40 cm⁻¹ the fit can be off by tens of cm⁻¹, and can hide a weak instability. A mode can be low because its atoms are heavy, so these shares needn't show which atom is held most loosely.", "At 600 K its phonons are strongly damped. Heat then also shifts their frequencies, which is left out, and can change the value by a third or more.", "A separate calculation of its harmonic spectrum, by frozen waves, found no imaginary mode at its own wavevectors.", "The remaining notes are on the crystal's structure and ground state.", "Without a U, the gap in r²SCAN of a compound with moments on an open d shell can be several times too narrow."]}, "run_times": {"this_property": ["Drawing of randomly displaced supercells: 2 s on 4 vCPUs (AMD EPYC).", "r²SCAN single point, 28 runs (spin-polarised): from 57 s (192 atoms, 1 k-point) to 12 min (240 atoms, 2×2×2 k-mesh) on 16 vCPUs, summing to 75 min.", "PBEsol+U single point (48 atoms, 12 k-points, spin-polarised): 43 s on 4 vCPUs (AMD EPYC).", "PBEsol+U single point (48 atoms, 54 k-points, spin-polarised): 28 s on 16 vCPUs (AMD EPYC).", "PBEsol+U relaxation (48 atoms, 12 k-points, spin-polarised, 5 steps): 25 s on 16 vCPUs (AMD EPYC).", "PBEsol+U single point with band energies, 2 runs (48 atoms, 54 k-points, spin-polarised): 44 s (bands at 13 k-points) and 83 s (bands at 40 k-points) on 16 vCPUs (AMD EPYC).", "PBEsol+U DFPT permittivity and Born charges with their ground state (48 atoms, 45 k-points, further k-points of its own for the field's response, spin-polarised): 3.0 min on 16 vCPUs (AMD EPYC).", "phono3py and FourPhonon, phonon Boltzmann transport with three-phonon scattering and randomly sampled four-phonon processes, after a fit of force constants to given forces (24 atoms, 405 three-phonon q-points): 6.5 min on 16 vCPUs (AMD EPYC).", "Together these used 23 vCPU-hours."]}}